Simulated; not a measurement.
{"formula": "NbO(PO4)", "space_group": "Pnma", "property": "effective masses", "method": {"name": "r²SCAN without spin–orbit coupling or phonons, as the bare bands' conductivity masses, averaged over each edge's carriers at 300 K", "program": "The DFT code and BoltzTraP2 26.3.1", "known_error": "In our tests against HSE06 with spin–orbit coupling, r²SCAN's mean masses were 8% off for the electrons of 12 semiconductors and 13% off for the holes of nine, which were mostly too light."}, "notes": ["A carrier's mass is the harmonic mean over directions.", "The distance to the next band is the least at one k-point, among the states within 0.1 eV of the edge.", "Coordinates of k are in the reciprocal axes of the conventional cell.", "The remaining notes are on the crystal's structure and ground state.", "The gap in r²SCAN is typically 20 to 30% too narrow, by our tests."], "values": {"electron_mass_mₑ": 1.0, "electron_masses_by_direction_mₑ": {"along b": 0.35, "along c": 24, "along a": 38}, "electron_density_of_states_mass_mₑ": 3.5, "effective_density_of_conduction_states_at_300_K_per_cm3": 1.6e+20, "conduction_bottom_at": "Γ", "distance_to_the_next_conduction_band_eV": 0.0, "hole_mass_mₑ": 2.6, "hole_masses_by_direction_mₑ": {"along b": 1.1, "along c": 5.8, "along a": 16}, "hole_density_of_states_mass_mₑ": 6.1, "effective_density_of_valence_states_at_300_K_per_cm3": 3.8e+20, "valence_top_at": "zone-boundary point k = (0.5, 0, 0.5)", "distance_to_the_next_valence_band_eV": 0.0}, "structure": {"cell": {"a": 11.337, "b": 5.373, "c": 6.725}, "sites": [["Nb", "4c", 0.0624, 0.25, 0.1679], ["P", "4c", 0.3461, 0.25, 0.9726], ["O", "4a", 0, 0, 0], ["O", "4c", 0.2148, 0.25, 0.0286], ["O", "4c", 0.4179, 0.25, 0.1659], ["O", "8d", 0.1273, 0.5158, 0.3537]], "relaxed_in": "r²SCAN", "starting_structure": "a measured one from the Crystallography Open Database"}, "ground_state": {"method": "r²SCAN", "program": "dft", "energy_above_hull_meV_per_atom": 0, "magnetic_order": "none"}, "notes_on_the_results": {"notes": ["Two bands meet at the valence top."]}, "run_times": {"this_property": ["r²SCAN single point with band energies, 6 runs (28 atoms, 24 k-points): from 10 s (bands at 36 k-points) to 37 s (bands at 320 k-points) on 16 vCPUs (AMD EPYC), summing to 2.4 min.", "r²SCAN single point with band energies (28 atoms, 24 k-points, bands at 1 k-point): 9 s on 4 vCPUs (AMD EPYC).", "BoltzTraP2, band interpolation and Boltzmann transport (28 atoms, 12 bands, 644 irreducible k-points): 13 s on 4 vCPUs (AMD EPYC).", "Together these used 40 vCPU-minutes."]}}